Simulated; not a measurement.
{"formula": "Rb2PbSnBi2", "space_group": "P3m1", "property": "electric field gradients and quadrupole couplings", "method": {"name": "r²SCAN+rVV10", "program": "dft", "known_error": "In our tests on 74 crystals, 83 quadrupole couplings of various elements lay typically 10% from the measured ones, and within 25% four times in five, though small ones can be far off."}, "notes": ["The gradients are for atoms at rest. Vzz is the tensor's principal value of largest size. A coupling is the size of eQVzz/h, for the isotope's tabulated quadrupole moment Q (Stone, IAEA, INDC(NDS)-0833, 2021, and for Bi arXiv:2503.19488). A site's number counts its element's sites in the structure's order. The gradients are calculated with harder PAW data than usual, which can change the gradients at elements other than Bi by about a tenth.", "Spin–orbit coupling is left out, which can move the gradients at and beside Pb, Sn and Bi. In our tests it moved some heavy elements' by next to nothing, and Bi's in Bi₂Se₃ by over half.", "The remaining notes are on the crystal's structure and ground state.", "Without spin–orbit coupling, the gap in r²SCAN+rVV10 of a compound of Pb, Bi or Po can be far wider than the real one, as it is in PbTe and Bi₂Te₃.", "With spin–orbit coupling a gap in r²SCAN+rVV10 is usually too narrow, so it needn't be nearer the real one than the gap without."], "structure": {"cell": {"a": 4.592, "c": 13.386}, "sites": [["Rb", "1a", 0, 0, 0], ["Rb", "1b", "1/3", "2/3", 0.4993], ["Pb", "1c", "2/3", "1/3", 0.6976], ["Sn", "1c", "2/3", "1/3", 0.2012], ["Bi", "1a", 0, 0, 0.3085], ["Bi", "1b", "1/3", "2/3", 0.81]], "relaxed_in": "r²SCAN+rVV10", "starting_structure": "a calculated one from the Open Quantum Materials Database"}, "values": {"sites": {"Rb1": {"Vzz_1e21_V_per_m2": -2.11, "asymmetry": 0.0, "isotope": "87Rb", "quadrupole_coupling_size_MHz": 6.8, "highest_NQR_line_MHz": 3.4}, "Rb2": {"Vzz_1e21_V_per_m2": -2.19, "asymmetry": 0.0, "isotope": "87Rb", "quadrupole_coupling_size_MHz": 7.08, "highest_NQR_line_MHz": 3.54}, "Pb": {"Vzz_1e21_V_per_m2": -21.3, "asymmetry": 0.0}, "Sn": {"Vzz_1e21_V_per_m2": -13.6, "asymmetry": 0.0}, "Bi1": {"Vzz_1e21_V_per_m2": -29.1, "asymmetry": 0.0, "Vzz_axis": "along c", "isotope": "209Bi", "quadrupole_coupling_size_MHz": 297, "highest_NQR_line_MHz": 49.6}, "Bi2": {"Vzz_1e21_V_per_m2": -25.1, "asymmetry": 0.0, "Vzz_axis": "along c", "isotope": "209Bi", "quadrupole_coupling_size_MHz": 256, "highest_NQR_line_MHz": 42.7}}}, "ground_state": {"method": "r²SCAN+rVV10", "program": "dft", "energy_above_hull_meV_per_atom": 16, "magnetic_order": "none"}, "notes_on_the_results": {"notes": ["By Löwdin's projections, Bi1's p orbital along the axis of Vzz holds 1.35 electrons, and the two across it 1.12 each on average; Bi2's p orbital along the axis of Vzz holds 1.33 electrons, and the two across it 1.12 each on average. These counts move charge from anions to cations, so they compare only between sites with like neighbours, and to about 0.03 electron. In our tests such counts followed large changes of a gradient, but not always those of about 10%."]}, "run_times": {"this_property": ["r²SCAN+rVV10 single point with electric field gradients (6 atoms, 192 k-points, 800 eV cutoff): 79 s on 4 vCPUs (Intel Xeon).", "r²SCAN+rVV10 single point (6 atoms, 192 k-points): 23 s on 4 vCPUs (Intel Xeon).", "Together these used 6.8 vCPU-minutes."]}}